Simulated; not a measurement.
{"formula": "LiH2PO4", "space_group": "Pna2_1", "property": "relaxed structure and formation energy", "method": {"name": "r²SCAN", "program": "dft", "known_error": "On oxides and halides in our tests, it missed measured formation enthalpies by 0.07 eV per atom and volumes by 1% on average. Its competing phases and elements may have used any of our builds. Put on one zero, their energies agreed within 0.13 meV per atom in nine of ten, but about one magnetic run in fifty ended in another state."}, "notes": ["The hull is built from a list of measured and predicted phases of these elements, in the same method. Most of those were relaxed by a learned potential and then loosely by DFT, which in a few left the potential's cell as it was.", "The formation energy leaves out zero-point energy, which matters with so much hydrogen.", "A label such as H1 counts that element's sites, in the structure's order.", "The formation energy is relative to bcc Li, H₂ molecules, black P (measured enthalpies usually start from red P or else from white P, which lies higher) and O₂ molecules.", "Our list of phases has no other structure of this formula, so none was compared.", "The gap in r²SCAN is typically 20 to 30% too narrow, by our tests."], "structure": {"cell": {"a": 6.249, "b": 7.606, "c": 6.862}, "sites": [["Li", "4a", 0.0128, 0.2299, 0], ["H", "4a", -0.0217, 0.1055, 0.5627], ["H", "4a", 0.0452, 0.6415, 0.8859], ["P", "4a", 0.2022, 0.571, 0.1732], ["O", "4a", 0.0667, 0.4087, 0.1936], ["O", "4a", 0.0695, 0.004, 0.5994], ["O", "4a", 0.1154, 0.6951, 0.0057], ["O", "4a", 0.2293, 0.6854, 0.3495]], "relaxed_in": "r²SCAN", "before_relaxation": {"source": "a measured one from the Crystallography Open Database", "space_group": "Pna2_1", "cell": {"a": 6.253, "b": 7.656, "c": 6.881}, "sites": [["Li", "4a", 0.0111, 0.2305, 0], ["H", "4a", 0.005, 0.085, 0.567], ["H", "4a", 0.063, 0.648, 0.915], ["P", "4a", 0.2035, 0.5702, 0.1732], ["O", "4a", 0.0683, 0.409, 0.1941], ["O", "4a", 0.0686, 0.003, 0.6007], ["O", "4a", 0.1174, 0.6926, 0.0064], ["O", "4a", 0.2301, 0.6836, 0.3492]]}}, "values": {"formation_energy_eV_per_atom": -1.957, "energy_above_hull_meV_per_atom": 0, "cohesive_energy_eV_per_atom": 4.58, "band_gap_eV": 6.35, "gap_is_direct": true, "least_direct_gap_eV": 6.35, "density_g_per_cm3": 2.12, "volume_Å3_per_atom": 10.19, "magnetic_order": "none", "dimensions_of_bonding": 3, "is_polar": true, "nearest_neighbours_Å": {"H–O": 0.99, "P–O": 1.5, "Li–O": 1.93}, "neighbours": {"Li": "4 O (1 at 1.93, 2 at 1.94 and 1 at 1.97 Å) [LiO₄ tetrahedron, angles 104 to 116°]", "H1 and H2": "1 O at 0.99 to 1.02 Å, facing 1 O at 1.54 to 1.67 Å (O–H···O 165 to 171°)", "P": "4 O (2 at 1.50, 1 at 1.58 and 1 at 1.60 Å)", "O1": "1 P at 1.50 Å and 1 Li at 1.93 Å", "O2": "1 H at 0.99 Å, 1 P at 1.60 Å and 1 Li at 1.97 Å", "O3": "1 H at 1.02 Å and 1 P at 1.58 Å", "O4": "1 P at 1.50 Å and 2 Li at 1.94 Å"}, "shortest_distances_of_other_pairs_Å": {"Li–Li": 3.14}, "lowest_mixture_of_other_formulas": [{"formula": "(H3PO4)2·H2O", "space_group": "P2_1/c", "share_of_atoms": 0.594, "formation_energy_eV_per_atom": -1.527, "structure_is_from": "the Materials Project"}, {"formula": "Li4P2O7", "space_group": "P2_1/c", "share_of_atoms": 0.406, "formation_energy_eV_per_atom": -2.542, "structure_is_from": "the Materials Project"}], "energy_above_that_mixture_meV_per_atom": -17}, "measured": ["Measured at an unlisted temperature: a = 6.253 Å, b = 7.656 Å and c = 6.881 Å (Zeitschrift für Kristallographie 146, 215, 1977; COD 8103537). The relaxed volume is 1.0% smaller. In the measured cell, the relaxed fractional coordinates put every atom but H within 0.03 Å of its measured place, and every H within 0.24 Å. A measured place of H is often rough, above all where it was found with X-rays, which hardly see H and put it too near the atom that it is bonded to.", "The measured quadrupole coupling of its Li atoms is 0.071 MHz, for ⁷Li, by nuclear magnetic resonance, on a single crystal (quoted by Bräuniger, Molecules, 2024).", "The measured asymmetry of the field gradient of its Li atoms is 0.37, by nuclear magnetic resonance, on a single crystal (quoted by Bräuniger, Molecules, 2024).", "Measured: density 2.03 g/cm³.", "Measured: formation enthalpy -1586.6 kJ/mol (298 K).", "Measured: volume 10.29 Å³/atom (diffraction)."], "notes_on_the_results": {"notes": ["DFT reaches this structure both by itself and after a learned potential has taken the relaxation's first steps. No distortion of lower symmetry was looked for, except any that an order of spins or orbitals brings, so the crystal may be unstable against one.", "Through its 4 O, Li shares corners with 2 Li (Li–O–Li 108°) and 4 P. Through its 4 O, P shares corners with 4 Li.", "The relaxed crystal is itself among the listed phases, one from the Materials Project, and the Materials Project or the COD lists a sample in its space group.", "No moments survive from a start with parallel spins.", "The band gap is direct, at Γ."]}, "run_times": {"relaxation_and_ground_state": ["The learned potential PET-MAD, first guess at the structure, which DFT may not use (32 atoms): 23 s on 4 vCPUs (AMD EPYC).", "r²SCAN single point, 2 runs (32 atoms, 36 k-points, spin-polarised): 33 to 35 s each on 4 vCPUs (AMD EPYC).", "r²SCAN single point (32 atoms, 120 k-points): 11 s on 16 vCPUs (AMD EPYC).", "r²SCAN relaxation, 2 runs (32 atoms): 11 s (24 k-points, 9 steps) and 12 s (36 k-points, 6 steps) on 16 vCPUs (AMD EPYC).", "r²SCAN single point with band energies (32 atoms, 36 k-points, bands at 55 k-points): 12 s on 16 vCPUs (AMD EPYC).", "r²SCAN single point with band energies (32 atoms, 36 k-points, bands at 4 k-points): 12 s on 4 vCPUs (AMD EPYC).", "Together these used 19 vCPU-minutes."]}}